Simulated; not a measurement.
{"formula": "SrLaTiO4", "space_group": "Aem2", "property": "magnetic ground state among collinear orders", "method": {"name": "r²SCAN+U (U = 1.4 eV on Ti)", "program": "dft", "known_error": "On oxides and halides with a U in our tests, it told rightly whether a magnet has a net moment or is an antiferromagnet in 158 of 184, missed measured ordered moments by 0.3 μB on average, and gave an order to 10 of 11 that really have none. Its competing phases and elements may have used any of our builds. Put on one zero, their energies agreed within 0.13 meV per atom in nine of ten, but about one magnetic run in fifty ended in another state."}, "notes": ["The moments are spins alone, and a site's is that within a sphere whose radius is about 0.4 of its atom's shortest bond.", "A U can give moments to a compound with one d electron that really has none, as it does the metal SrVO₃, and VO₂, whose ions really pair.", "With a U, an order of the d orbitals can distort a crystal far more than it really does."], "caution": "Some of these results are doubtful; see the notes after them.", "structure": {"cell": {"a": 5.548, "b": 5.655, "c": 12.525}, "sites": [["Sr", "4c", 0.2402, 0.25, 0], ["La", "4c", 0.2665, 0.25, 0.2854], ["Ti", "4c", 0.2514, 0.25, 0.64], ["O", "4a", 0, 0, 0.159], ["O", "4b", 0.5, 0, 0.1357], ["O", "4c", 0.225, 0.25, 0.4701], ["O", "4c", 0.2918, 0.25, 0.8093]], "relaxed_in": "r²SCAN+U (U = 1.4 eV on Ti)", "starting_structure": "a calculated one from the Alexandria database"}, "values": {"magnetic_order": "ferromagnetic", "kind_of_order_is_decided_in_this_method": false, "net_moment_μB_per_formula_unit": 1.0, "magnetisation_T": 0.12, "site_moments_μB": {"Ti": 0.65}, "list_of_orders_from_another_structure_or_filling": [{"order": "spins opposed in all of the Ti–Ti pairs at 3.94 Å, none at 5.66 Å and all at 6.87 Å", "energy_meV_per_magnetic_atom": -18.4}, {"order": "spins opposed in all of the Ti–Ti pairs at 3.94 Å, none at 5.66 Å and half at 6.87 Å", "energy_meV_per_magnetic_atom": -17.3}, {"order": "spins opposed in all of the Ti–Ti pairs at 3.94 Å, none at 5.66 Å and none at 6.87 Å", "energy_meV_per_magnetic_atom": -16.3}, {"order": "spins opposed in half of the Ti–Ti pairs at 3.94 Å, none at 5.66 Å and half at 6.87 Å", "energy_meV_per_magnetic_atom": -11.6}, {"order": "parallel spins", "energy_meV_per_magnetic_atom": 0}]}, "ground_state": {"method": "r²SCAN+U", "program": "dft", "energy_above_hull_meV_per_atom": 18}, "notes_on_the_results": {"notes": ["By their coarse meshes of k-points, the list's energies can be several meV off.", "The runs in the list of orders had another structure, spin state or filling of the orbitals than the ground state, so their energies don't measure the coupling of its spins.", "The crystal's relaxation began in space group I4mm with 7 atoms in the primitive cell, and didn't keep that symmetry.", "The lowest calculated mixture of competing phases rests on the fitted energy of Ti, with which that metal's compounds are usually off by 0.1 eV for each of its atoms, and seldom by over 0.3. Alloys and other metal-rich compounds of Ti are left out in r²SCAN+U, and one of them might lower the mixture.", "The magnetic order is undecided, since an order that lay near or below parallel spins in rougher runs has no final run on this structure. The values are for the lowest that has one. The pairs that O bridges at over 140° are Ti–O–Ti at 3.95 Å (177°) and 3.97 Å (166°).", "This is the lowest state found from nine collinear starts. The list's distances and energies, per Ti, are from rougher runs with fewer k-points, on the structure to which parallel spins first relaxed. With the two compared states relaxed and with the full k-points, the best other state (spins opposed in half of the pairs at 3.94 Å, none at 5.66 Å and half at 6.87 Å) lies 5.2 meV per Ti higher. The list leaves out further states, from −7.4 up. In the list, the state at 0 is a metal.", "Parallel spins gain 52 meV per Ti by a distortion that changes the crystal's symmetry, to which an opposed order led.", "Another order, which lay 18.4 meV per Ti below parallel spins in the rougher runs, has no final run on this state's structure. So their lead may be smaller.", "The electrons with a U may settle in several states, and this is the lowest that a search found in this cell. The orbitals with a U have less symmetry than the starting structure, and the atoms were free to follow. A run that starts from free atoms' orbitals, with high parallel spins, ends instead in a metal. That lies 6 meV per atom above the lowest state that a search of the orbitals finds, with both on a starting guess that a learned potential had relaxed and DFT hadn't."]}}